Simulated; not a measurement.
{"formula": "Cs2MoBr5Cl", "space_group": "Fmm2", "property": "refractive index and optical absorption", "method": {"name": "r²SCAN+U+rVV10 by independent particles, moved to HSE06's gap, without excitons, local fields, phonons or spin–orbit coupling", "program": "dft", "known_error": "We have no test on magnets, and in our tests on 54 other crystals with direct gaps over 1.2 eV, it missed the refractive index measured below the gap by 3% on average."}, "notes": ["In a magnet one shift for all transitions is crude, and those within an ion's own shell, which colour many such crystals, are missing.", "The onsets share the error of HSE06's gap. In our one test on a magnet of a 4d or 5d metal HSE06's gap was about 2 eV wider than the measured one, and in 44 magnetic insulators of 3d metals it missed by 0.7 eV on average.", "The remaining notes are on the crystal's structure and ground state.", "r²SCAN+U+rVV10 can choose the wrong magnetic order, or give one to a crystal that really has none.", "With a U, an order of the d orbitals can distort a crystal far more than it really does."], "caution": "The crystal's structure or ground state is in some doubt; see the notes after the results.", "structure": {"cell": {"a": 10.438, "b": 10.919, "c": 10.472}, "sites": [["Cs", "8b", 0.25, 0.25, 0], ["Mo", "4a", 0, 0, 0.2486], ["Br", "4a", 0, 0, 0.4918], ["Br", "8c", 0, 0.2378, 0.2494], ["Br", "8d", 0.2439, 0, 0.2508], ["Cl", "4a", 0, 0, 0.021]], "relaxed_in": "r²SCAN+U+rVV10 (U = 2.7 eV on Mo)", "starting_structure": "a calculated one from the Alexandria database"}, "values": {"refractive_index_at_long_wavelengths": 2.03, "electronic_permittivity": 4.14, "refractive_index_at_589_nm": 2.13, "refractive_index_at_589_nm_by_polarisation": {"along a": 2.25, "along b": 2.03, "along c": 2.12}, "birefringence_at_long_wavelengths": 0.146, "birefringence_at_589_nm": 0.222, "abbe_number": null, "onset_of_direct_absorption_at_1_per_μm_eV": 1.67, "onset_above_band_gap_eV": 0.35, "onset_of_direct_absorption_at_10_per_μm_eV": 2.37, "direct_absorption_at_589_nm_per_μm": 4.6, "efficiency_of_an_ideal_solar_cell_0.5_μm_thick_by_direct_absorption_percent": 24.1}, "ground_state": {"method": "r²SCAN+U+rVV10", "program": "dft", "energy_above_hull_meV_per_atom": 2, "magnetic_order": "antiferromagnetic"}, "notes_on_the_results": {"notes": ["Every transition is moved up by 0.32 eV, which makes the least direct gap 1.32 eV, as in HSE06. That is also its band gap.", "The transition across r²SCAN+U+rVV10's least direct gap is forbidden or nearly so: its Kane energy 2|p|²/m is under 0.01 eV. No transition at that point up to 3.0 eV higher has a mean Kane energy of 1 eV.", "Direct absorption that is under 1 per μm, but can still matter in a thick piece, begins at the least direct gap of 1.32 eV.", "Some polarisation reaches 1 per μm at 1.48 eV, and at 3.74 eV all of them do, a spread of 2.26 eV. By axis, it is first reached at 1.71 eV along a, 3.74 eV along b and 1.48 eV along c.", "Up to 8 eV, the mean ε₂, smoothed by 0.1 eV, has peaks of 1.4 at 2.4 eV, 3.5 at 5.0 eV, 2.3 at 6.1 eV and 2.2 at 6.7 eV.", "Light of 589 nm lies above the direct gap, so the index there is the real part of a complex one, which we haven't tested and which can change fast with the wavelength. The mean index doesn't rise from 656 nm to 486, where it is 2.26 and 1.93, so it has no Abbe number.", "Sunlight (AM1.5G) offers 35.4 mA/cm² above the band gap of 1.32 eV, of which a film 500 nm thick on a mirror, with no reflection at its front, absorbs 25.7. With only the radiative loss of a perfect absorber with that gap, a film's efficiency would be 24.1%.", "The remaining notes are on the crystal's structure and ground state.", "The crystal's relaxation began in space group I4mm with 9 atoms in the primitive cell, and didn't keep that symmetry.", "The gap in r²SCAN+U+rVV10 may be too narrow, but a U on Mo or W can also open a gap in a crystal that is really a metal."]}, "run_times": {"this_property": ["HSE06 single point with band energies, 2 runs (18 atoms, 18 k-points, bands at 6 k-points, spin-polarised): 81 to 95 s each on 32 vCPUs (Intel Xeon).", "PBEsol+U single point, 2 runs (18 atoms, 4 k-points, spin-polarised): 13 to 24 s each on 4 vCPUs (Intel Xeon).", "PBEsol+U search for the lowest filling of the orbitals (18 atoms, 4 k-points, spin-polarised, light settings): 5.4 min on 4 vCPUs (Intel Xeon).", "r²SCAN+U+rVV10 single point with independent-particle optics (18 atoms, 64 k-points, 187 bands, k·p interpolation between the k-points, spin-polarised): 4.7 min on 16 vCPUs (Intel Xeon).", "r²SCAN+U+rVV10 single point with independent-particle optics (18 atoms, 64 k-points, 1 k-point for the optics, 40 empty bands, spin-polarised): 2.7 min on 16 vCPUs (Intel Xeon).", "Together these used 3.9 vCPU-hours."]}}